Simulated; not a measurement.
{"formula": "RhNb4S8", "space_group": "P6_3/mmc", "property": "relaxed structure and formation energy", "method": {"name": "r²SCAN", "program": "dft", "known_error": "On compounds other than oxides and halides in our tests, it missed measured formation enthalpies by 0.06 eV per atom and volumes by 1.6% on average. Its competing phases and elements may have used any of our builds. Put on one zero, their energies agreed within 0.13 meV per atom in nine of ten, but about one magnetic run in fifty ended in another state."}, "notes": ["A learned potential took the relaxation's first steps, and DFT finished it. No distortion of lower symmetry was looked for, except any that an order of spins or orbitals brings, so the crystal may be unstable against one.", "The hull is built from a list of measured and predicted phases of these elements, in the same method. Most of those were relaxed by a learned potential and then loosely by DFT, which in a few left the potential's cell as it was.", "In our tests the cohesive energies of 22 transition metals missed by 0.4 eV per atom on average, and a compound carries its elements' errors in proportion.", "The states at the Fermi level are averaged over about 0.1 eV.", "A label such as Nb1 counts that element's sites, in the structure's order.", "The formation energy is relative to fcc Rh, bcc Nb and orthorhombic S₈.", "Our list of phases has no other structure of this formula, so none was compared."], "values": {"formation_energy_eV_per_atom": -1.218, "energy_above_hull_meV_per_atom": 0, "cohesive_energy_eV_per_atom": 5.43, "band_gap_eV": 0.0, "states_at_fermi_level_per_eV_per_atom": 0.33, "unenhanced_sommerfeld_coefficient_mJ_per_K2_per_mol_of_atoms": 0.78, "density_g_per_cm3": 5.23, "volume_Å3_per_atom": 17.86, "magnetic_order": "none", "dimensions_of_bonding": 3, "is_polar": false, "nearest_neighbours_Å": {"Rh–S": 2.42, "Nb–S": 2.45}, "neighbours": {"Rh": "6 S at 2.42 Å and 2 Nb at 3.00 Å [RhS₆ octahedron]", "Nb1": "6 S at 2.47 Å, 2 Rh at 3.00 Å and 6 Nb at 3.34 Å [NbS₆ trigonal prism]", "Nb2": "6 S (2 at 2.45 and 4 at 2.51 Å) and 6 Nb (2 at 3.18, 2 at 3.34 and 2 at 3.50 Å) [NbS₆ trigonal prism]", "S1": "3 Nb at 2.45 Å", "S2": "1 Rh at 2.42 Å and 3 Nb (1 at 2.47 and 2 at 2.51 Å)"}, "lowest_mixture_of_other_formulas": [{"formula": "RhNb3S6", "space_group": "P6_322", "share_of_atoms": 0.736, "formation_energy_eV_per_atom": -1.193, "structure_is_by_analogy": true}, {"formula": "Nb25S48", "space_group": "Cm", "share_of_atoms": 0.244, "formation_energy_eV_per_atom": -1.236, "structure_is_from": "the Materials Project"}, {"formula": "NbRhS4", "space_group": "Pmn2_1", "share_of_atoms": 0.02, "formation_energy_eV_per_atom": -0.917, "structure_is_by_analogy": true}], "energy_above_that_mixture_meV_per_atom": -21}, "structure": {"cell": {"a": 6.685, "c": 11.998}, "sites": [["Rh", "2a", 0, 0, 0], ["Nb", "2b", 0, 0, 0.25], ["Nb", "6h", 0.4921, 0.9842, 0.25], ["S", "4f", "1/3", "2/3", 0.1154], ["S", "12k", 0.1664, 0.3328, 0.6214]], "relaxed_in": "r²SCAN", "before_relaxation": {"source": "a guess, made by putting other elements into another crystal's structure, and relaxing or resizing it with learned potentials", "space_group": "P6_3/mmc", "cell": {"a": 6.711, "c": 12.002}, "sites": [["Rh", "2a", 0, 0, 0], ["Nb", "2b", 0, 0, 0.25], ["Nb", "6h", 0.4905, 0.981, 0.25], ["S", "4f", "1/3", "2/3", 0.1145], ["S", "12k", 0.1666, 0.3332, 0.6216]]}}, "notes_on_the_results": {"notes": ["Through its 6 S, Rh shares faces with 2 Nb, and corners with 12 Nb. Through its 6 S, Nb1 shares faces with 2 Rh, and edges with 6 Nb. Through its 6 S, Nb2 shares edges with 6 Nb, and corners with 4 Rh.", "The relaxed crystal is itself among the listed phases, one built by analogy with a form of CoNb₄S₈.", "No lower state came from starting with parallel or opposed spins."]}, "run_times": {"relaxation_and_ground_state": ["The learned potential PET-MAD, first guess at the structure, which DFT may not use (26 atoms): 11 s on 4 vCPUs (Intel Xeon).", "r²SCAN single point, 4 runs (26 atoms): from 12 s (81 k-points, light settings) to 26 s (32 k-points, spin-polarised) on 4 vCPUs (AMD EPYC), summing to 68 s.", "r²SCAN single point, 8 runs: from 9 s (26 atoms, 81 k-points, spin-polarised, light settings) to 35 s (52 atoms, 54 k-points, spin-polarised, light settings) on 16 vCPUs (AMD EPYC), summing to 2.5 min.", "r²SCAN relaxation (26 atoms, 144 k-points, 5 steps): 14 s on 16 vCPUs (AMD EPYC).", "r²SCAN single point with band energies (26 atoms, 144 k-points, bands at 64 k-points): 24 s on 16 vCPUs (AMD EPYC).", "Together these used 56 vCPU-minutes."]}}